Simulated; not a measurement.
{"material": "CuZn on α-Ga₂O₃(0001)", "family": "contacts to zinc oxide and gallium oxide", "design": {"semiconductor": "alpha-Ga2O3", "face": "(0001)", "contact": "CuZn"}, "name": "CuZn on α-Ga₂O₃(0001)", "semiconductor": "alpha-Ga2O3", "semiconductor_face": "(0001)", "contact": "CuZn", "contact_structure": "relaxed from COD 9008814", "contact_space_group": "Pm-3m", "spin": "none, so any magnetic order is left out", "terminating_element": null, "segregated_element": null, "method": "Periodic cells of alternating semiconductor and contact, each with two interfaces and its own orientation of the contact, which takes the strain. The learned potential PET-MAD chose each cell's endings and arrangement. Our DFT code then relaxed all but the semiconductor's middle in r²SCAN (PAW, 480 eV). A barrier joins r²SCAN's Fermi level to the bulk's HSE06 band edges through the electrostatic potential in that middle, with spin–orbit coupling in the valence edge. It and the interface energy are means of the cell's two interfaces. The interface energy is against the bulk semiconductor and the strained contact, whose strain energy is the learned potential's, at the chemical potentials given, which are in the middle of any range that is left free, and against the pure element for any added atoms. That with no reservoir has each cell at the potentials that favour it least, of those that the two crystals allow. A relaxation has settled once its forces are under 0.12 eV/Å and the next step promises under 0.03 eV, or once they are under 0.35 eV/Å and two steps have gained under 0.03 eV.", "check_against_measurements": {"summary": "This method failed its comparison with measurements on such contacts. Against published electron barriers of 28 contacts on ZnO and β-Ga₂O₃, it was 0.57 eV off (root mean square), and 0.28 eV too low on average. The difference between two contacts was 0.75 eV off, which is worse than the 0.25 eV of predicting none, as it makes barriers vary with the metal far more than measured ones do. Compounds and interface energies are unchecked. That comparison came before the search was made to favour stoichiometric faces, and a rerun of most of its cases was still worse than predicting none. The calculated gaps of ZnO and β-Ga₂O₃ are only 2.50 and 4.19 eV, against a measured 3.35 (as quoted in Allen's thesis, University of Canterbury, 2008) and 4.88 (as quoted by Mock et al., Physical Review B 96, 245205, 2017), so hole barriers are probably too low. So these values are this method's, and aren't known to be a real contact's.", "properties": {}}, "notes": ["with one cell, the barrier is that of the arrangement found, and another search could give a different one", "every interface is clean and at 0 K; the search lets the outer 3 to 4 Å of each crystal mix, which for a reactive metal can take up most or all of the contact, as that may be only 11 Å thick", "the search is short and can miss the lowest arrangement, and the barriers have no image lowering or band bending", "the k-mesh is shifted to leave out the zone's centre, so states at a band's very edge aren't sampled; a negative barrier means that the Fermi level lies in the band, and its size is rough", "VASP supplied the band edges' small steps from the k-mesh to the true extrema, and the spin–orbit shift", "in choosing the cells, any more or less O than a stoichiometric face has was priced at whichever end of the semiconductor's range of chemical potentials favours it least"], "caution": "Some of these results are doubtful; see the notes after them.", "electron_barrier_eV": 0.96, "hole_barrier_eV": 3.67, "hse06_band_gap_eV": 4.62, "interface_energy_J_per_m2": 1.14, "interface_energy_with_no_reservoir_J_per_m2": 1.21, "values_are": "means over the cells", "cells_without_a_result": 0, "barrier_standard_error_eV": 0.27, "barrier_standard_error_is": "from the 0.27 eV by which such a contact's cells usually scatter", "chemical_potentials_against_the_elements_eV": {"Ga": -2.59, "O": -1.72, "Cu": -0.11, "Zn": -0.11}, "cells": [{"contact_face": "(111)", "contact_strains_percent": [4.5, 4.5], "area_angstrom2": 64.5, "formula": "Cu27Ga54O81Zn32", "electron_barrier_eV": 0.96, "hole_barrier_eV": 3.67, "interface_energy_J_per_m2": 1.14, "k_mesh": [4, 4, 1], "largest_force_eV_per_angstrom": 0.048, "relaxation_settled": true, "thickest_mixed_layer_angstrom": 0.0, "contact_atoms": 59, "contact_atoms_over_3.6_angstrom_from_the_semiconductors": 35, "structure_from_the_learned_potential": {"lattice_angstrom": [[0.0, 8.633, 0.0], [-7.476, -4.317, 0.0], [-2.599, 0.798, 32.916]], "species": ["Cu", "Cu", "Cu", "Zn", "Zn", "Cu", "Zn", "Cu", "Cu", "Zn", "Cu", "Cu", "Zn", "Zn", "Zn", "Zn", "Ga", "Ga", "Ga", "O", "O", "O", "O", "O", "O", "O", "O", "O", "Ga", "Ga", "Ga", "Ga", "Ga", "Ga", "O", "O", "O", "O", "O", "O", "O", "O", "O", "Ga", "Ga", "Ga", "Ga", "Ga", "Ga", "O", "O", "O", "O", "O", "O", "O", "O", "O", "Ga", "Ga", "Ga", "Ga", "Ga", "Ga", "O", "O", "O", "O", "O", "O", "O", "O", "O", "Ga", "Ga", "Ga", "Ga", "Ga", "Ga", "O", "O", "O", "O", "O", "O", "O", "O", "O", "Ga", "Ga", "Ga", "Ga", "Ga", "Ga", "O", "O", "O", "O", "O", "O", "O", "O", "O", "Ga", "Ga", "Ga", "Ga", "Ga", "Ga", "O", "O", "O", "O", "O", "O", "O", "O", "O", "Ga", "Ga", "Ga", "Ga", "Ga", "Ga", "O", "O", "O", "O", "O", "O", "O", "O", "O", "Ga", "Ga", "Ga", "Ga", "Ga", "Ga", "O", "O", "O", "O", "O", "O", "O", "O", "O", "Ga", "Ga", "Ga", "Zn", "Zn", "Zn", "Zn", "Cu", "Cu", "Cu", "Zn", "Zn", "Zn", "Zn", "Cu", "Cu", "Cu", "Cu", "Zn", "Zn", "Zn", "Zn", "Cu", "Cu", "Cu", "Cu", "Zn", "Zn", "Zn", "Zn", "Cu", "Cu", "Cu", "Cu", "Zn", "Zn", "Zn", "Zn", "Cu", "Cu", "Cu", "Cu", "Zn", "Zn", "Zn", "Zn"], "cartesian_positions_angstrom": [[-5.652, 4.977, -13.521], [-1.232, 6.294, -12.574], [-2.13, 1.77, -12.713], [-4.45, 1.085, -12.457], [-0.49, 0.022, -12.462], [-6.856, 0.43, -12.716], [-3.534, 5.72, -11.81], [-7.236, -1.927, -12.177], [-6.225, 2.751, -12.156], [-1.617, 3.98, -11.382], [-2.868, -0.633, -11.908], [-3.92, 3.431, -12.195], [-5.193, -1.017, -11.056], [-5.861, 4.958, -11.066], [-2.579, 1.359, -10.387], [0.033, 5.85, -10.438], [-4.99, 2.856, -9.778], [-7.436, -1.616, -9.747], [-2.555, -1.452, -9.636], [-5.823, 4.439, -9.074], [-5.686, -1.413, -9.087], [-0.949, 4.286, -9.362], [-0.993, 1.355, -9.0], [-0.776, 7.063, -8.976], [-3.29, 2.738, -9.002], [-3.428, 5.695, -8.946], [-5.972, 1.43, -8.984], [-3.299, 0.128, -8.889], [-0.007, 8.629, -8.103], [-2.49, 4.276, -8.14], [-5.012, 0.036, -8.044], [-4.947, 5.771, -7.709], [-2.51, 1.417, -7.548], [0.013, 5.844, -7.527], [-6.679, -2.982, -6.805], [-4.014, 4.325, -6.768], [-6.7, 3.047, -6.72], [-1.728, 2.993, -6.79], [-4.255, -1.307, -6.721], [-1.503, -0.015, -6.731], [-6.56, 0.036, -6.781], [-1.705, 5.614, -6.757], [-4.247, 1.326, -6.702], [0.017, 2.87, -5.916], [-2.519, -1.452, -5.897], [-4.962, 2.922, -5.88], [-4.978, 0.012, -5.251], [-7.49, -4.32, -5.27], [-2.485, 4.316, -5.304], [-3.249, -0.14, -4.477], [-0.755, 1.585, -4.52], [-3.461, 2.889, -4.492], [-5.745, 4.198, -4.495], [-3.251, 5.883, -4.509], [-5.967, -1.43, -4.498], [-0.749, 4.182, -4.509], [-5.757, 1.588, -4.512], [-0.986, 7.175, -4.504], [-2.492, 1.439, -3.657], [-4.984, -2.878, -3.657], [0.0, 5.755, -3.657], [0.0, 2.878, -3.064], [-2.492, -1.439, -3.064], [-4.984, 2.878, -3.064], [-6.72, 0.128, -2.24], [-1.736, 2.75, -2.24], [-6.498, -2.878, -2.24], [-1.736, 0.128, -2.24], [-4.228, -1.567, -2.24], [-1.513, 5.755, -2.24], [-4.228, 4.445, -2.24], [-6.72, 2.75, -2.24], [-4.005, 1.439, -2.24], [-4.984, 0.0, -1.417], [-7.476, -4.316, -1.417], [-2.492, 4.316, -1.417], [-2.492, 1.439, -0.823], [-4.984, 5.755, -0.823], [-7.476, 1.439, -0.823], [-0.757, 1.311, 0.0], [-5.741, -1.311, 0.0], [-0.979, 4.316, 0.0], [-3.249, 5.627, 0.0], [-0.757, 7.322, 0.0], [-3.471, 0.0, 0.0], [-5.741, 1.311, 0.0], [-3.249, 3.006, 0.0], [-5.963, 4.316, 0.0], [0.0, 2.878, 0.823], [-2.492, -1.439, 0.823], [-4.984, 2.878, 0.823], [-4.984, 0.0, 1.417], [-7.476, -4.316, 1.417], [-2.492, 4.316, 1.417], [-4.228, 1.567, 2.24], [-6.72, -0.128, 2.24], [-4.005, -1.439, 2.24], [-6.72, -2.75, 2.24], [-1.736, -0.128, 2.24], [-6.498, 2.878, 2.24], [-1.736, 5.884, 2.24], [-4.228, 4.188, 2.24], [-1.513, 2.878, 2.24], [-2.492, 1.439, 3.064], [-4.984, -2.878, 3.064], [0.0, 5.755, 3.064], [0.0, 2.878, 3.657], [-2.492, -1.439, 3.657], [-4.984, 2.878, 3.657], [-5.743, -1.57, 4.498], [-3.238, 0.128, 4.5], [-5.964, 1.442, 4.497], [-0.757, 7.062, 4.508], [-5.749, 4.446, 4.508], [-0.973, 1.434, 4.511], [-3.244, 2.747, 4.492], [-0.758, 4.447, 4.493], [-3.473, 5.756, 4.492], [-4.981, 0.001, 5.279], [-7.479, -4.324, 5.319], [-2.495, 4.319, 5.281], [-2.471, 1.437, 5.9], [-4.997, -2.879, 5.899], [0.0, 5.758, 5.9], [-4.237, -1.315, 6.744], [-4.212, 1.308, 6.72], [-6.51, -0.009, 6.738], [-4.02, 4.31, 6.729], [-1.725, 5.641, 6.753], [-1.719, 3.01, 6.748], [-1.511, -0.008, 6.789], [-6.727, 3.021, 6.77], [-6.722, -2.999, 6.783], [-2.504, -1.442, 7.585], [-4.981, 2.865, 7.534], [-7.476, -1.43, 7.59], [-4.981, 0.005, 8.085], [-2.487, 4.319, 8.103], [-7.487, 4.314, 8.172], [-3.485, 2.93, 8.95], [-3.203, 5.866, 8.951], [-0.807, 4.168, 9.036], [-3.282, -0.158, 9.008], [-5.721, 1.559, 8.934], [-5.963, -1.357, 9.052], [-0.828, 1.505, 9.056], [-0.885, 7.192, 9.144], [-5.789, 4.319, 9.07], [-2.604, 1.437, 9.75], [-7.401, 1.357, 9.749], [-4.931, -2.769, 9.739], [-2.386, 7.102, 10.466], [-4.997, 3.061, 10.352], [-0.178, 2.781, 10.449], [-5.132, -0.342, 11.496], [-3.748, 1.749, 11.864], [-7.49, -0.176, 12.427], [-3.979, -2.528, 11.976], [-2.589, 3.955, 12.583], [-2.772, -0.344, 12.818], [-6.364, -2.505, 12.586], [-6.41, 1.96, 12.072], [-1.365, 1.803, 12.532], [-5.064, 3.884, 12.845], [-1.532, 6.165, 12.805], [-5.21, -0.399, 13.956], [-7.638, 3.891, 13.396], [-4.063, 5.71, 14.326], [-7.739, -0.904, 14.742], [-3.798, 1.744, 14.169], [-2.83, 3.252, 15.932], [-7.023, 1.503, 14.361], [-3.039, -0.834, 15.374], [-6.462, -3.147, 15.049], [-1.805, 5.535, 15.421], [-5.427, 3.232, 15.379], [-1.486, 1.186, 15.086], [-5.493, -1.185, 16.274], [-4.311, 1.099, 16.429], [-8.06, -1.561, 17.138], [-4.417, 5.129, 16.689], [-7.901, 3.262, 15.953], [-2.977, 2.514, 18.341], [-6.992, 0.952, 16.851], [-3.328, -1.555, 17.866], [-6.842, -3.733, 17.512], [-5.787, -1.849, 18.652], [-1.956, 0.473, 17.364], [-5.575, 2.829, 17.874], [-2.031, 4.842, 17.789], [-4.989, 0.493, 18.656], [-7.694, -0.361, 19.269], [-4.282, 4.758, 19.087], [-8.217, 2.828, 18.423]]}, "structure_relaxed_in_r2scan": {"lattice_angstrom": [[0.0, 8.633, 0.0], [-7.476, -4.317, 0.0], [-2.737, 0.64, 32.868]], "species": ["Cu", "Cu", "Cu", "Zn", "Zn", "Cu", "Zn", "Cu", "Cu", "Zn", "Cu", "Cu", "Zn", "Zn", "Zn", "Zn", "Ga", "Ga", "Ga", "O", "O", "O", "O", "O", "O", "O", "O", "O", "Ga", "Ga", "Ga", "Ga", "Ga", "Ga", "O", "O", "O", "O", "O", "O", "O", "O", "O", "Ga", "Ga", "Ga", "Ga", "Ga", "Ga", "O", "O", "O", "O", "O", "O", "O", "O", "O", "Ga", "Ga", "Ga", "Ga", "Ga", "Ga", "O", "O", "O", "O", "O", "O", "O", "O", "O", "Ga", "Ga", "Ga", "Ga", "Ga", "Ga", "O", "O", "O", "O", "O", "O", "O", "O", "O", "Ga", "Ga", "Ga", "Ga", "Ga", "Ga", "O", "O", "O", "O", "O", "O", "O", "O", "O", "Ga", "Ga", "Ga", "Ga", "Ga", "Ga", "O", "O", "O", "O", "O", "O", "O", "O", "O", "Ga", "Ga", "Ga", "Ga", "Ga", "Ga", "O", "O", "O", "O", "O", "O", "O", "O", "O", "Ga", "Ga", "Ga", "Ga", "Ga", "Ga", "O", "O", "O", "O", "O", "O", "O", "O", "O", "Ga", "Ga", "Ga", "Zn", "Zn", "Zn", "Zn", "Cu", "Cu", "Cu", "Zn", "Zn", "Zn", "Zn", "Cu", "Cu", "Cu", "Cu", "Zn", "Zn", "Zn", "Zn", "Cu", "Cu", "Cu", "Cu", "Zn", "Zn", "Zn", "Zn", "Cu", "Cu", "Cu", "Cu", "Zn", "Zn", "Zn", "Zn", "Cu", "Cu", "Cu", "Cu", "Zn", "Zn", "Zn", "Zn"], "cartesian_positions_angstrom": [[-5.552, 5.183, -13.443], [-1.163, 6.269, -12.453], [-2.051, 1.722, -12.758], [-4.354, 1.181, -12.19], [-0.358, -0.046, -12.71], [-6.708, 0.494, -12.693], [-3.532, 5.661, -11.818], [-7.26, -1.868, -12.118], [-6.039, 2.826, -12.053], [-1.647, 3.92, -11.523], [-2.799, -0.639, -11.968], [-3.743, 3.504, -12.979], [-5.155, -1.085, -11.144], [-5.941, 4.996, -11.004], [-2.422, 1.359, -10.4], [0.093, 5.864, -10.413], [-4.986, 2.864, -9.773], [-7.472, -1.478, -9.691], [-2.533, -1.458, -9.681], [-5.816, 4.466, -9.031], [-5.684, -1.403, -9.058], [-0.792, 4.423, -9.01], [-0.956, 1.399, -8.938], [-0.776, 7.091, -8.959], [-3.253, 2.774, -9.03], [-3.411, 5.713, -8.942], [-5.944, 1.449, -8.917], [-3.256, 0.121, -8.881], [-0.0, 8.618, -8.078], [-2.5, 4.297, -8.112], [-4.98, 0.046, -8.046], [-4.955, 5.776, -7.736], [-2.487, 1.426, -7.56], [-0.013, 5.763, -7.572], [-6.682, -2.979, -6.777], [-4.021, 4.321, -6.756], [-6.725, 3.006, -6.713], [-1.735, 2.996, -6.735], [-4.247, -1.318, -6.72], [-1.51, -0.0, -6.692], [-6.519, 0.016, -6.713], [-1.718, 5.622, -6.702], [-4.215, 1.333, -6.695], [0.014, 2.863, -5.907], [-2.512, -1.449, -5.901], [-4.98, 2.907, -5.9], [-4.99, 0.003, -5.276], [-7.483, -4.324, -5.288], [-2.487, 4.321, -5.303], [-3.254, -0.13, -4.474], [-0.752, 1.567, -4.488], [-3.466, 2.886, -4.48], [-5.745, 4.192, -4.483], [-3.252, 5.884, -4.482], [-5.966, -1.44, -4.477], [-0.755, 4.181, -4.479], [-5.742, 1.576, -4.476], [-0.982, 7.19, -4.471], [-2.492, 1.439, -3.657], [-4.984, -2.878, -3.657], [0.0, 5.755, -3.657], [0.0, 2.878, -3.064], [-2.492, -1.439, -3.064], [-4.984, 2.878, -3.064], [-6.72, 0.128, -2.24], [-1.736, 2.75, -2.24], [-6.498, -2.878, -2.24], [-1.736, 0.128, -2.24], [-4.228, -1.567, -2.24], [-1.513, 5.755, -2.24], [-4.228, 4.445, -2.24], [-6.72, 2.75, -2.24], [-4.005, 1.439, -2.24], [-4.984, 0.0, -1.417], [-7.476, -4.316, -1.417], [-2.492, 4.316, -1.417], [-2.492, 1.439, -0.823], [-4.984, 5.755, -0.823], [-7.476, 1.439, -0.823], [-0.757, 1.311, 0.0], [-5.741, -1.311, 0.0], [-0.979, 4.316, 0.0], [-3.249, 5.627, 0.0], [-0.757, 7.322, 0.0], [-3.471, 0.0, 0.0], [-5.741, 1.311, 0.0], [-3.249, 3.006, 0.0], [-5.963, 4.316, 0.0], [0.0, 2.878, 0.823], [-2.492, -1.439, 0.823], [-4.984, 2.878, 0.823], [-4.984, 0.0, 1.417], [-7.476, -4.316, 1.417], [-2.492, 4.316, 1.417], [-4.228, 1.567, 2.24], [-6.72, -0.128, 2.24], [-4.005, -1.439, 2.24], [-6.72, -2.75, 2.24], [-1.736, -0.128, 2.24], [-6.498, 2.878, 2.24], [-1.736, 5.884, 2.24], [-4.228, 4.188, 2.24], [-1.513, 2.878, 2.24], [-2.492, 1.439, 3.064], [-4.984, -2.878, 3.064], [0.0, 5.755, 3.064], [0.0, 2.878, 3.657], [-2.492, -1.439, 3.657], [-4.984, 2.878, 3.657], [-5.744, -1.57, 4.475], [-3.242, 0.129, 4.478], [-5.963, 1.44, 4.484], [-0.753, 7.068, 4.486], [-5.748, 4.445, 4.481], [-0.977, 1.436, 4.491], [-3.244, 2.747, 4.475], [-0.757, 4.447, 4.474], [-3.471, 5.757, 4.472], [-4.98, -0.005, 5.289], [-7.476, -4.317, 5.32], [-2.494, 4.319, 5.286], [-2.48, 1.437, 5.902], [-4.997, -2.879, 5.897], [0.008, 5.758, 5.901], [-4.236, -1.306, 6.698], [-4.226, 1.316, 6.704], [-6.512, -0.01, 6.719], [-4.015, 4.311, 6.686], [-1.72, 5.641, 6.716], [-1.716, 3.005, 6.725], [-1.512, -0.015, 6.748], [-6.715, 3.017, 6.745], [-6.724, -3.002, 6.748], [-2.513, -1.443, 7.56], [-4.974, 2.88, 7.552], [-7.471, -1.44, 7.603], [-4.998, 0.017, 8.093], [-2.472, 4.322, 8.093], [-7.476, 4.298, 8.168], [-3.471, 2.922, 8.903], [-3.231, 5.867, 8.87], [-0.798, 4.179, 9.019], [-3.271, -0.135, 8.939], [-5.765, 1.553, 8.932], [-5.951, -1.396, 8.986], [-0.794, 1.518, 8.995], [-0.905, 7.195, 9.091], [-5.76, 4.278, 9.028], [-2.563, 1.448, 9.744], [-7.45, 1.373, 9.843], [-4.921, -2.796, 9.743], [-2.457, 7.191, 10.398], [-4.978, 2.982, 10.34], [-0.15, 2.759, 10.445], [-4.988, -0.446, 11.592], [-3.604, 1.694, 11.839], [-7.45, -0.215, 12.397], [-3.85, -2.639, 11.941], [-2.525, 3.999, 12.96], [-2.71, -0.428, 12.976], [-6.319, -2.509, 12.577], [-6.158, 1.836, 12.19], [-1.3, 1.802, 12.603], [-5.008, 3.914, 12.753], [-1.33, 6.171, 12.39], [-5.293, -0.22, 14.01], [-7.569, 3.893, 13.377], [-4.364, 5.896, 14.27], [-7.938, -0.856, 14.735], [-3.929, 1.921, 14.107], [-2.976, 3.273, 15.947], [-7.18, 1.515, 14.339], [-3.214, -0.882, 15.512], [-6.73, -3.062, 15.098], [-2.023, 5.545, 15.261], [-5.64, 3.306, 15.34], [-1.718, 1.12, 15.098], [-5.647, -1.149, 16.281], [-4.382, 1.142, 16.33], [-8.12, -1.662, 17.074], [-4.45, 5.208, 16.592], [-8.142, 3.206, 15.942], [-2.943, 2.502, 18.306], [-7.056, 1.006, 16.762], [-3.334, -1.621, 17.96], [-6.933, -3.82, 17.444], [-5.822, -2.018, 18.64], [-2.036, 0.392, 17.456], [-5.514, 2.835, 17.8], [-1.956, 4.839, 17.664], [-5.091, 0.367, 18.511], [-7.64, -0.324, 19.16], [-4.134, 4.665, 18.925], [-8.195, 2.715, 18.48]]}}], "notes_on_the_results": {"notes": ["the search could add or remove atoms at the chemical potentials given, as if from a reservoir, and the interface energy includes what that gained; had the two crystals been their only source, with pure elements left over, the same cells would give 1.21 J/m², or less if those elements reacted in turn", "in cell 1 the thin contact has sheared, changed its structure or lost its order, as most atoms in its middle have left its crystal's sites, and the interface energy includes what that gained"]}, "run_times": ["structure search with the learned potential PET-MAD (194 atoms): 909 s on 16 vCPUs (AMD EPYC).", "r²SCAN relaxation in our DFT code (194 atoms): 785 s on 16 vCPUs (Intel Xeon).", "r²SCAN single point in our DFT code (194 atoms): 1,900 s on 16 vCPUs (Intel Xeon)."]}